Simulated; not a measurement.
{"formula": "Hf2SnB", "space_group": "P6_3/mmc", "property": "orbital make-up of the electronic states", "method": {"name": "r²SCAN, with Löwdin's projections of the states", "program": "our DFT code", "known_error": "In our tests on 61 crystals, our DFT code and VASP agreed within 0.05 eV on a centre and 1 point on a share nine times in ten, but another choice of orbitals often changes a share by 10 to 60% of itself, and typically moves a centre by 0.1 eV, or by 0.3 for an early metal's d and 0.7 for a metal's p."}, "notes": ["Our DFT code projects the states on free atoms' orbitals, made orthogonal by Löwdin's method, and our own script averages over energy, so counts and shares are approximate.", "A shell's centre is the mean energy of the middle 80% of its filled states, over all its element's atoms, and its marks are the means around their 10% and 90% points. Its count includes its share of the bonds, so a formally empty shell has one too.", "Energies are from the Fermi level, and states are counted down to −17 eV. A shell may have gaps between its marks, so its centre is a mean and needn't be a level. Weight in a distant band can pull a mark far out, and the centre too.", "Densities of states are of both spins, and are converged to about 5%, except beside narrow peaks and in dips. Those at the Fermi level are averaged over about 0.1 eV, so beside a steep edge they take in its tail.", "The rest of the states lies in shells that aren't named, such as most elements' outer s, or in no orbital, as between the atoms. Most metals' empty p shells aren't projected on, so their neighbours' counts and shares take in part of that weight.", "These states are calculated without spin–orbit coupling, which would split Hf 5d and Sn 5p."], "structure": {"cell": {"a": 3.437, "c": 14.573}, "sites": [["Hf", "4f", "1/3", "2/3", 0.586], ["Sn", "2c", "1/3", "2/3", 0.25], ["B", "2a", 0, 0, 0]], "relaxed_in": "r²SCAN", "starting_structure": "a calculated one from the Open Quantum Materials Database"}, "values": {"filled_shells": {"Hf 5d": {"electrons_per_atom": 2.9, "centre_eV": -2.21, "lower_mark_eV": -6.3, "upper_mark_eV": -0.6}, "Sn 5s": {"electrons_per_atom": 1.4, "centre_eV": -7.29, "lower_mark_eV": -9.6, "upper_mark_eV": -3.4}, "Sn 5p": {"electrons_per_atom": 2.8, "centre_eV": -2.61, "lower_mark_eV": -6.5, "upper_mark_eV": -0.9}, "B 2p": {"electrons_per_atom": 2.7, "centre_eV": -1.96, "lower_mark_eV": -4.1, "upper_mark_eV": -0.9}}, "states_at_the_fermi_level_per_eV_per_atom": 0.25, "mean_states_per_eV_per_atom_in_ranges_from_the_fermi_level": {"−1.5 to 0 eV": 0.77, "−0.3 to 0 eV": 0.25, "0 to 0.3 eV": 0.27, "0 to 1.5 eV": 0.33}, "shares_at_the_fermi_level_percent": {"Hf 5d": 75, "Sn 5p": 15, "B 2p": 5, "Sn 5s": 2, "the rest": 3}, "states_at_the_fermi_level_per_eV_per_atom_of_its_element": {"Hf 5d": 0.37, "Sn 5s": 0.018, "Sn 5p": 0.15, "B 2p": 0.049}}, "ground_state": {"method": "r²SCAN", "program": "our DFT code", "energy_above_hull_meV_per_atom": 72, "magnetic_order": "none"}, "notes_on_the_results": {"notes": ["Within 1.5 eV of the Fermi level the density of states, per eV and atom and averaged over about 0.1 eV, is highest (1.64) at −1.45 eV. It stays above half of that from −1.83 to −0.83 eV, which reaches beyond those 1.5 eV. Within 1.5 eV of the Fermi level it is lowest (0.24) at −0.05 eV."]}, "run_times": {"this_property": ["Our DFT code, r²SCAN single point with density of states (8 atoms, 432 k-points, 2,420-point k-mesh for the density of states): 44 s on 4 vCPUs (AMD EPYC)."]}}